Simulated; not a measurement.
{"reaction": "Cd(NEt2)2 → CdH(NEt2) + EtN=CHMe", "what": "β-Hydride elimination from NEt2 in bis(diethylamido)cadmium, in the gas", "ligands": {"NEt2": "diethylamido"}, "about": "Each species is calculated as one uncharged molecule in vacuum, in its lowest form found, whatever its form in a real solid, liquid or vapour. Molecules are chosen to fill series, and some have never been made.", "series": ["β-Hydride elimination from NEt2 in M(NEt2)2, in the gas", "β-Hydride elimination from X in CdX2, in the gas"], "method": {"program": "The DFT code, in Gaussian basis sets, with all electrons and scalar relativity (X2C).", "structures": "Shapes, conformers and spins were searched with the learned potential OrbMol-v2. The lowest few of each spin were then relaxed in PBE0-D3(BJ), which also gave the harmonic vibrations. That used x2c-TZVPPall on C and H, and the energies' basis on other atoms.", "energies": "Single points on those structures, each with a search for lower electronic states, in x2c-TZVPPall (quadruple zeta from K on) with added diffuse functions, and with no counterpoise correction. Open shells are unrestricted, and so is a singlet where that lowers it. Each species has the spin that is lowest in ωB97M-V, which is the main method. ωB97M(2) is a double hybrid.", "CCSD(T)": "On restricted Hartree–Fock orbitals, in x2c-TZVPPall, plus MP2's change on going to x2c-QZVPPall with added diffuse functions. Hf to Hg instead have cc-pwCVTZ-PP and cc-pwCVQZ-PP, with core potentials. The valence is correlated, with any shells just under it, and the rest is frozen. It isn't extrapolated to a complete basis.", "thermal_terms": "An ideal gas at 1 bar, of rigid rotors with PBE0-D3(BJ)'s unscaled harmonic vibrations. The entropy of modes under about 100 cm⁻¹ is damped by Grimme's formula. Only one conformer counts, so entropies and free energies of floppy molecules are rough. All the methods share these terms, and the spin–orbit shift.", "charges_and_bond_orders": "Intrinsic charges and spin populations come from the DFT code's own form of intrinsic atomic orbitals, and bond orders are Wiberg–Mayer indices in similar orbitals.", "spin_orbit_coupling": "Its shift is that of self-consistent two-component PBE0, in a triple-zeta basis with spin–orbit core potentials on heavy atoms. A light degenerate radical has its first-order lowering instead, and a free F, Cl or Br atom has its hydride's shift plus that lowering (an atom's from the DFT code's built-in PBE atom)."}, "check_against_measurements": "This kind of step is unchecked, as the check had no such case. On 16 measured enthalpies of reductive elimination (of H2, CH4, SiH4 or a halogen, mostly from groups 13 and 14), ωB97M-V is off by a mean of 11 kJ/mol (3.7%), and passes the marks that were set beforehand.", "check_of_the_search": "Of 139 random reactions that were searched again, with 2.5 times the effort and other random starts, 0 of 263 species and 2 of 32 saddles came out over 4 kJ/mol lower. The largest fall in a barrier was 41 kJ/mol (13%). The reaction enthalpies moved by a mean of 0.1 kJ/mol (0.04%). That leaves out 1 whose repeat hadn't ended.", "products_less_reactants": {"enthalpy_at_298_K_kJ_per_mol": {"ωB97M-V": 53.5, "PBE0-D3(BJ)": 62.2, "r²SCAN-D4": 57.2, "ωB97M(2)": 58.3, "CCSD(T)": 59.0}, "agreement": "The 5 values agree on its sign. They span 9 kJ/mol, or 16% of ωB97M-V's.", "its_parts_kJ_per_mol": {"ωB97M-V electronic energy": 70.5, "spin–orbit shift": 0.0, "PBE0-D3(BJ) zero-point energy": -16.5, "heating to 298 K": -0.4}, "PBE0-D3(BJ)_entropy_at_298_K_J_per_mol_K": 176, "ωB97M-V_Gibbs_energy_at_1_bar_kJ_per_mol": {"298 K": 1, "500 K": -39, "700 K": -78}, "D3(BJ)_dispersion's_part_of_PBE0's_value_kJ_per_mol": 16.7}, "barrier": {"path": "One step, in the reactant's spin, in which a hydrogen moves from the ligand's β carbon to the centre, through a four-membered ring. No other mechanism was searched, and one may be faster.", "search": "It's the lowest found in 48 tries with the learned potential OrbMol-v2, refined in PBE0-D3(BJ). Only the potential's own saddle, which lies close by, was followed downhill to both sides.", "check_against_measurements": "This reaction counts as unchecked, as the check had too few cases like it. A check on 9 measured activation energies (of β-hydride elimination from alkyls of B, Al and Ga, and of the decay of SiH4, Si2H6 and GeH4) missed its marks, as only 5 gave a saddle in PBE0. With ωB97M-V added for such saddles, 9 of the same cases give one, and ωB97M-V is off by a mean of 10 kJ/mol (6.3%), and most on Si2H6, whose saddle lies under its products. Its changes between like molecules are 83% off, and too few are clear for a verdict.", "from_the_separate_reactants_to_the_saddle_without_tunnelling": {"enthalpy_at_298_K_kJ_per_mol": {"ωB97M-V": 172.3, "PBE0-D3(BJ)": 171.1, "r²SCAN-D4": 161.5, "ωB97M(2)": 175.2, "CCSD(T)": 174.4}, "agreement": "The 5 values agree on its sign. They span 14 kJ/mol, or 8% of ωB97M-V's.", "its_parts_kJ_per_mol": {"ωB97M-V electronic energy": 189.4, "spin–orbit shift": 0.1, "PBE0-D3(BJ) zero-point energy": -16.0, "heating to 298 K": -1.1}, "PBE0-D3(BJ)_entropy_at_298_K_J_per_mol_K": -8, "ωB97M-V_Gibbs_energy_at_1_bar_kJ_per_mol": {"298 K": 175, "500 K": 176, "700 K": 176}, "D3(BJ)_dispersion's_part_of_PBE0's_value_kJ_per_mol": -1.0}, "saddle_in_PBE0-D3(BJ)": {"imaginary_wavenumber_cm⁻¹": 842, "breaking": [{"bond": "C–H", "length_Å": 1.53, "order": 0.47}, {"bond": "Cd–N", "length_Å": 2.292, "order": 0.17}], "forming": [{"bond": "Cd–H", "length_Å": 1.875, "order": 0.17}], "moving_hydrogen's_intrinsic_charge_e": -0.31, "centre's_intrinsic_charge_e": 1.36, "atoms_Å": "Cd 0.000 0.000 0.000; C 1.412 1.786 3.004; C 0.107 1.034 2.863; N 0.310 -0.263 2.255; C -0.825 -0.968 2.092; C -0.698 -2.452 1.877; H 2.122 1.204 3.594; H 1.865 1.968 2.026; H 1.261 2.750 3.492; H -0.366 0.924 3.850; H -0.602 1.652 2.271; H -1.582 -0.588 0.818; H -1.700 -0.694 2.699; H -1.613 -2.880 1.466; H 0.140 -2.687 1.218; H -0.490 -2.916 2.844; C 3.185 0.083 -0.447; C 2.445 0.925 -1.463; N 1.076 0.505 -1.643; C 0.433 1.174 -2.745; C -0.992 0.719 -2.966; H 3.181 -0.968 -0.747; H 2.731 0.151 0.546; H 4.223 0.408 -0.353; H 2.526 1.992 -1.186; H 2.957 0.835 -2.434; H 1.012 0.965 -3.659; H 0.448 2.273 -2.632; H -1.631 0.984 -2.117; H -1.035 -0.365 -3.097; H -1.419 1.188 -3.853"}}, "rates": {"method": "Transition-state theory for this one path, with no tunnelling or recrossing. It's capped where the step or its reverse would outrun the collisions of hard spheres 5 Å across. It's the forward rate alone, in the high-pressure limit, so a small molecule at a reactor's pressure can be far slower, and a surface far faster. The rates aren't checked against measurements, and an error of 10 kJ/mol changes one 8-fold at 300 °C. The methods share their entropies, whose error can be tenfold too, and isn't in the spread.", "200 °C": {"log10_of_the_rate_per_s": {"ωB97M-V": -6.4, "PBE0-D3(BJ)": -6.2, "r²SCAN-D4": -5.2, "ωB97M(2)": -6.7, "CCSD(T)": -6.6}, "spread_across_methods_in_powers_of_ten": 1.5, "in_ωB97M-V": {"set_by": "the saddle", "ΔH_kJ_per_mol": 172, "log10_of_the_prefactor_of_exp(−ΔH/RT)_per_s": 12.7}}, "300 °C": {"log10_of_the_rate_per_s": {"ωB97M-V": -2.9, "PBE0-D3(BJ)": -2.8, "r²SCAN-D4": -1.9, "ωB97M(2)": -3.2, "CCSD(T)": -3.1}, "spread_across_methods_in_powers_of_ten": 1.2, "in_ωB97M-V": {"set_by": "the saddle", "ΔH_kJ_per_mol": 172, "log10_of_the_prefactor_of_exp(−ΔH/RT)_per_s": 12.8}}, "400 °C": {"log10_of_the_rate_per_s": {"ωB97M-V": -0.5, "PBE0-D3(BJ)": -0.4, "r²SCAN-D4": 0.3, "ωB97M(2)": -0.7, "CCSD(T)": -0.7}, "spread_across_methods_in_powers_of_ten": 1.1, "in_ωB97M-V": {"set_by": "the saddle", "ΔH_kJ_per_mol": 173, "log10_of_the_prefactor_of_exp(−ΔH/RT)_per_s": 12.9}}}, "species": [{"species": "Cd(NEt2)2", "name": "bis(diethylamido)cadmium", "formula": "C8H20CdN2", "spin": "singlet", "starts_relaxed": {"by the learned potential": 60, "by DFT, until clearly higher": 1}, "in_PBE0-D3(BJ)": {"bonds_to_the_centre": [{"ligand": "NEt2", "count": 2, "distances_Å": {"Cd–N": 2.005}, "bond_order": 0.52, "relaxed_force_constant_N_per_m": 245, "ligand's_intrinsic_charge_e": -0.64}], "angles_degrees": {"N–Cd–N": [175]}, "centre's_charge_e": {"intrinsic": 1.28, "Bader": 1.01}, "dipole_moment_D": 0.31, "highest_filled_level_eV": -5.34, "orbital_gap_eV": 5.02, "zero_point_energy_kJ_per_mol": 721.2, "entropy_at_298_K_J_per_mol_K": 540, "strongest_harmonic_infrared_bands_[cm⁻¹,km/mol]": [[1225, 184], [2917, 510], [2947, 368], [3090, 131], [3124, 144]], "atoms_Å": "Cd 0.000 0.000 0.000; C 0.191 1.821 2.566; C -0.810 0.716 2.826; N -0.773 -0.312 1.823; C -1.701 -1.378 2.077; C -1.663 -2.452 1.011; H 1.206 1.420 2.507; H -0.029 2.341 1.627; H 0.170 2.568 3.361; H -0.595 0.274 3.813; H -1.818 1.160 2.916; H -2.736 -1.000 2.165; H -1.474 -1.842 3.052; H -2.344 -3.270 1.250; H -1.965 -2.053 0.037; H -0.657 -2.869 0.914; C 3.032 -0.261 -0.744; C 2.281 0.228 -1.963; N 0.855 0.149 -1.807; C 0.136 0.622 -2.957; C -1.364 0.508 -2.796; H 2.755 -1.291 -0.503; H 2.819 0.366 0.129; H 4.110 -0.233 -0.905; H 2.606 1.260 -2.191; H 2.592 -0.376 -2.833; H 0.438 0.039 -3.843; H 0.392 1.671 -3.193; H -1.722 1.133 -1.970; H -1.656 -0.527 -2.596; H -1.885 0.836 -3.697"}}, {"species": "CdH(NEt2)", "name": "(diethylamido)hydridocadmium", "formula": "C4H11CdN", "spin": "singlet", "starts_relaxed": {"by the learned potential": 32, "by DFT, until clearly higher": 1}, "in_PBE0-D3(BJ)": {"bonds_to_the_centre": [{"ligand": "H", "count": 1, "distances_Å": {"Cd–H": 1.651}, "bond_order": 0.64, "relaxed_force_constant_N_per_m": 209, "ligand's_intrinsic_charge_e": -0.44}, {"ligand": "NEt2", "count": 1, "distances_Å": {"Cd–N": 2.011}, "bond_order": 0.44, "relaxed_force_constant_N_per_m": 276, "ligand's_intrinsic_charge_e": -0.69}], "angles_degrees": {"H–Cd–N": [180]}, "centre's_charge_e": {"intrinsic": 1.13, "Bader": 0.8}, "dipole_moment_D": 0.41, "highest_filled_level_eV": -5.46, "orbital_gap_eV": 5.06, "zero_point_energy_kJ_per_mol": 376.7, "entropy_at_298_K_J_per_mol_K": 386, "strongest_harmonic_infrared_bands_[cm⁻¹,km/mol]": [[1231, 147], [1884, 150], [2930, 150], [2934, 251], [3123, 67]], "atoms_Å": "Cd 0.000 0.000 0.000; H -0.056 -0.884 1.393; C 0.801 3.005 -0.370; C 0.456 2.458 -1.738; N 0.068 1.077 -1.696; C -0.265 0.541 -2.985; C -0.672 -0.914 -2.920; H -0.057 2.938 0.307; H 1.638 2.454 0.073; H 1.094 4.055 -0.424; H 1.325 2.597 -2.405; H -0.350 3.075 -2.173; H -1.086 1.118 -3.445; H 0.588 0.640 -3.679; H -0.921 -1.302 -3.909; H -1.553 -1.047 -2.284; H 0.141 -1.531 -2.522"}}, {"species": "EtN=CHMe", "name": "N-ethylethanimine", "formula": "C4H9N", "smiles": "CC=NCC", "spin": "singlet"}], "run_times": ["search over shapes, conformers and spins, with the learned potential OrbMol-v2, 3 runs (14 to 31 atoms): 39 to 425 s each on 4 vCPUs (AMD EPYC, Intel Xeon).", "PBE0-D3(BJ) relaxations and vibrations, in the DFT code (31 atoms): 241 s on 16 vCPUs (AMD EPYC).", "single points in four functionals, with PBE0's charges and bond orders, in the DFT code, 2 runs (31 atoms): 138 to 212 s each on 16 vCPUs (AMD EPYC).", "PBE0-D3(BJ) relaxations and vibrations, in the DFT code (17 atoms): 118 s on 8 vCPUs (AMD EPYC).", "single points in four functionals, with PBE0's charges and bond orders, in the DFT code (17 atoms): 91 s on 8 vCPUs (AMD EPYC).", "PBE0-D3(BJ) relaxations and vibrations, in the DFT code (14 atoms): 23 s on 4 vCPUs (AMD EPYC).", "single points in four functionals, with PBE0's charges and bond orders, in the DFT code (14 atoms): 47 s on 4 vCPUs (AMD EPYC).", "PBE0 single points without and with spin–orbit coupling, in the DFT code, 2 runs (31 atoms): 46 to 61 s each on 8 vCPUs (AMD EPYC, Intel Xeon).", "CCSD(T) in a triple-zeta basis, and MP2 in a quadruple-zeta one, in the DFT code, 2 runs (31 atoms): 53 to 68 s each on one H200.", "PBE0 single points without and with spin–orbit coupling, in the DFT code, 2 runs (14 to 17 atoms): 5 to 18 s each on 4 vCPUs (AMD EPYC).", "CCSD(T) in a triple-zeta basis, and MP2 in a quadruple-zeta one, in the DFT code, 2 runs (14 to 17 atoms): 19 to 201 s each on 16 vCPUs (AMD EPYC).", "search for the saddle point, with the learned potential OrbMol-v2 (31 atoms): 1,216 s on 4 vCPUs (AMD EPYC).", "PBE0-D3(BJ) saddle search and vibrations, in the DFT code (31 atoms): 243 s on 16 vCPUs (Intel Xeon)."]}